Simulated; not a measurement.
{"formula": "Cu2Si2AsP3", "space_group": "C2", "property": "lattice thermal conductivity", "of": {"temperature_K": 600}, "method": {"name": "the phonons' Boltzmann equation with three-phonon, four-phonon and isotope scattering but none by electrons, and wave-like tunnelling between branches, on forces from r²SCAN", "program": "The DFT code, phono3py 4.13 and FourPhonon 1.3, with our own scripts for the force constants", "known_error": "In our test on six metals, against the lattice's part in published calculations that have the electrons' scattering, three came within 15% and three were about 2 to 4 times too high, and four carbides and nitrides that we checked for their high values were 4 to 9 times too high."}, "notes": ["As and P are ordered here on sites with like surroundings, over which a real sample may mix them at random. The conductivity is the ordered model's. Scattering by disorder is left out, so the disordered alloy's may be several times lower, above all where it mixes unlike masses.", "The conductivity is a mean over directions, for the perfect lattice as it is at 0 K, whether or not that survives to this temperature.", "The force constants were fitted to the forces in 178 randomly displaced supercells, without the long-range forces of Born charges, which need a gap.", "In r²SCAN the crystal has no gap, or one of under 0.1 eV. Heat that electrons carry, which is most of a good metal's, is left out, and so is their scattering of phonons. In our test, InAs, InSb and black phosphorus, whose calculated gaps are under 0.1 eV, came within 13% of their measured conductivities. Cu, TiC and θ-TaN came within 15% of the lattice's part in published calculations that have that scattering, but W was 4 times as high. Al was about 2 to 3.5 times as high as published even without it. TiN, HfN, TaC and NbC, which were checked for their high values, were 4 to 9 times as high as published lattice parts.", "The strongest bonds set the cubic forces' share, which says little of a loosely held atom.", "The carriers' medians are weighted by the heat that each mode carries, and that of the free path needn't be the product of the other two. These medians follow whichever modes still carry the heat, so more scattering can raise them.", "Branches are counted from the lowest at each wavevector.", "The phonons' mesh has 1,430 wavevectors, and a listed mode's share of the heat is that of all its equivalent wavevectors together. The modes nearest Γ also stand for the longer waves that the mesh misses, so their shares, and those of the lowest frequencies, depend on the mesh.", "Tunnelling between branches is in the conductivity, and is left out of the shares of the heat and of the medians.", "An element's sites are numbered in the order in which the structure lists them.", "The heat capacity and the diffusivity too are the vibrations' alone.", "The supercells' electrons are smeared by 0.2 eV, which weakens any anomaly that comes from the Fermi surface.", "Wavevectors q are in the reciprocal axes of the conventional cell."], "caution": "Some of these results are doubtful; see the notes after them.", "values": {"conductivity_W_per_m_K": 4.9, "conductivity_by_axis_W_per_m_K": {"a": 5.4, "b": 3.8, "c": 5.5}, "isotopically_pure_conductivity_W_per_m_K": 4.9, "conductivity_in_100_nm_grains_W_per_m_K": 3.1, "conductivity_by_axis_within_one_100_nm_grain_W_per_m_K": {"a": 3.4, "b": 2.4, "c": 3.4}, "frequency_below_which_heat_is_carried_in_100_nm_grains_cm-1": {"50%": 64, "90%": 143}, "percent_of_heat_by_the_lowest_three_branches_in_100_nm_grains": 76, "lattice_thermal_diffusivity_mm2_per_s": 2.3, "isochoric_heat_capacity_MJ_per_m3_K": 2.18, "heat_carriers": {"median_free_path_nm": 45, "median_speed_km_per_s": 3.0, "median_lifetime_ps": 14, "percent_of_heat_capacity_that_carries_half_the_heat": 0.65}, "frequency_below_which_heat_is_carried_cm-1": {"50%": 50, "90%": 115}, "percent_of_heat_by_frequency_cm-1": {"0 to 20": 8, "20 to 40": 27, "40 to 60": 25, "60 to 80": 20, "80 to 100": 6, "100 to 120": 4, "120 to 140": 3, "140 to 160": 2, "over 160": 5}, "percent_of_heat_by_branch": {"1": 26, "2": 37, "3": 22, "4": 3, "5": 2, "6": 2, "7 to 24": 8}, "modes_that_carry_the_most_heat": [{"branch": 2, "at": "q = (1/5, 0, 0)", "equivalent_wavevectors": 2, "frequency_cm-1": 24, "speed_km_per_s": 3.7, "lifetime_ps": 120, "percent_of_heat": 2.6}, {"branch": 3, "at": "q = (0, 0, 1/11)", "equivalent_wavevectors": 2, "frequency_cm-1": 39, "speed_km_per_s": 6.2, "lifetime_ps": 42, "percent_of_heat": 2.5}, {"branch": 2, "at": "q = (1/5, 1/13, 0)", "equivalent_wavevectors": 4, "frequency_cm-1": 29, "speed_km_per_s": 3.5, "lifetime_ps": 75, "percent_of_heat": 2.4}, {"branch": 2, "at": "q = (0, 1/13, 0)", "equivalent_wavevectors": 2, "frequency_cm-1": 18, "speed_km_per_s": 3.4, "lifetime_ps": 150, "percent_of_heat": 2.2}, {"branch": 3, "at": "q = (1/5, 0, 0)", "equivalent_wavevectors": 2, "frequency_cm-1": 37, "speed_km_per_s": 5.6, "lifetime_ps": 43, "percent_of_heat": 2.2}, {"branch": 3, "at": "q = (0, 1/13, 1/11)", "equivalent_wavevectors": 4, "frequency_cm-1": 50, "speed_km_per_s": 6.0, "lifetime_ps": 22, "percent_of_heat": 2.0}, {"branch": 3, "at": "q = (0, 1/13, 0)", "equivalent_wavevectors": 2, "frequency_cm-1": 25, "speed_km_per_s": 5.0, "lifetime_ps": 55, "percent_of_heat": 1.8}, {"branch": 3, "at": "q = (1/5, 1/13, −1/11)", "equivalent_wavevectors": 4, "frequency_cm-1": 51, "speed_km_per_s": 5.8, "lifetime_ps": 20, "percent_of_heat": 1.8}], "heat_capacity_weighted_anharmonic_linewidth_percent_of_frequency": 2.5, "cubic_forces_at_classical_thermal_displacements_percent_of_harmonic": 28, "four_phonon_percent_of_heat_carrying_phonons_scattering": 13, "tunnelling_percent_of_conductivity": 3}, "structure": {"cell": {"a": 11.664, "b": 5.186, "c": 5.449, "beta": 117.41}, "sites": [["Cu", "4c", 0.1345, 0, 0.8729], ["Si", "4c", 0.1252, 0.4818, 0.3816], ["As", "2a", 0, 0.7518, 0], ["P", "2b", 0, 0.2301, 0.5], ["P", "4c", 0.2494, 0.2357, 0.2558]], "relaxed_in": "r²SCAN", "starting_structure": "a calculated one from the Open Quantum Materials Database"}, "ground_state": {"method": "r²SCAN", "program": "dft", "energy_above_hull_meV_per_atom": 67, "magnetic_order": "none"}, "notes_on_the_results": {"notes": ["Its phonons live so long that scattering by electrons, which is left out, may well dominate. So the conductivity may be several times too high, and fall too fast with temperature.", "The conductivity would be 16% higher without four-phonon scattering, and 1% lower in the relaxation-time approximation.", "Our own correction for the longest sound waves, which phono3py's mesh samples poorly, gives 13% of the conductivity.", "The grains' walls are taken to scatter every phonon. The conductivity in grains includes 0.16 W/(m K) of tunnelling, which was calculated again with the walls' scattering added to the modes' widths. The values by axis within one grain include tunnelling.", "Tunnelling isn't calculated again for the mean values without four-phonon scattering and with one isotope of each element, but is held at 0.15 W/(m K).", "By the fitted force constants, the lowest optical mode at Γ is 90 cm⁻¹, with 64% of its kinetic energy on Cu, 18% on P (12% on P2) and 13% on As; and the lowest mode of the waves that double the cell, at q = (1/2, 1/2, 0), is 56 cm⁻¹, with 29% of its kinetic energy on As, 25% on P (15% on P2), 24% on Cu and 22% on Si. A mode can be low because its atoms are heavy, so these shares needn't show which atom is held most loosely.", "A separate calculation of its harmonic spectrum, by frozen waves, found no imaginary mode at its own wavevectors."]}, "run_times": {"this_property": ["Drawing of randomly displaced supercells: 2 s on 4 vCPUs (AMD EPYC).", "r²SCAN single point, 182 runs: from 7 s (24 atoms, 45 k-points) to 33 s (40 atoms, 72 k-points) on 16 vCPUs, summing to 50 min.", "phono3py and FourPhonon, phonon Boltzmann transport with three-phonon scattering and randomly sampled four-phonon processes, after a fit of force constants to given forces (8 atoms, 1,430 three-phonon q-points): 5.5 min on 16 vCPUs (Intel Xeon).", "Together these used 15 vCPU-hours."]}}